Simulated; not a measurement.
{"what": "One H atom of 25 eV hits bare Si₀.₅Ge₀.₅(100), with buckled dimers (p(2×2)), along the normal, as an ion from a plasma would", "aimed_at": "point 1 of an evenly scattered sequence", "series": "Other records change one of the energy, the projectile, the angle, the aim and the surface.", "method": "Born–Oppenheimer dynamics on r²SCAN forces from plane-wave PAW DFT in VASP, at a cutoff of 400 eV, with the PAW files Si_GW, Ge_d and H_GW, the Γ point, Gaussian smearing of 0.08 eV and no dipole correction. Our script moved the atoms by velocity Verlet, with a varying time step. The slab was relaxed in r²SCAN, to forces of 0.04 eV/Å, and starts at rest, with no thermal or zero-point motion. The H arrives as a neutral atom with 25 eV far from the surface, and stands for an ion that has been neutralised on its way in. It starts spin-polarised, and the total spin is free to change. The atoms at the slab's back are on weak springs, with friction and a mass of at least 16 daltons, so that they take up the shock as a deep solid would. Atoms over 6.3 Å to the side of the first contact have a weaker friction, which takes up what would have spread sideways, unless the projectile has touched them or they're off their sites. Spin-polarised states are tried as atoms come loose. They're also tried every 70 steps while a bond is broken. From 9 fs on, up to 32 more trials come every four steps while a recoil of B, C, N, O, S, Se, Mo or W that has been torn from its bonds has no moment, or has come back with a high spin (when a lower one is tried), and up to 20 of them every ten steps while a bond is broken and there's no spin. A torn recoil counts as loose. If a trial's state is lower, and the atom or group that gains the moment is loose, that gets the difference back as motion, having been pulled back by too high a state. Otherwise the difference is lost. Whatever comes clear of the slab is taken out of the cell, and its energy is corrected for the rest of its way by calculating it and the slab apart. The run ends 60 fs after the last atom had 1 eV or was on its way out, or at a limit of time or steps. It goes on for up to 510 fs after the hardest collision while a halogen, or a projectile heavier than He, is driven in and most of the energy is potential, since it may then rebound. If a bond has changed, an atom other than H is over 2 Å from its place, or the slab has gained or lost an atom, it's then relaxed with its back held, which is a sudden quench. Any fall to another spin state that VASP made by itself, between trials, counts in the total's error.", "surface": "The slab was cut from the bulk crystal, with 7 atomic layers and an H-capped back. The lowest 2 layers and their H are held. The alloy is one random arrangement, with each layer half Ge and every dimer Si–Ge, whereas Ge gathers at a real face. For this impact it was repeated sideways, to 2 times the area. The cell is Ge₅₆Si₅₆H₃₂, over 245 Å², and 9.5 Å thick. Here only 64 atoms count as its back, and the rest are free.", "known_errors": "This is one trajectory, and no yield or mean. The first collision changes smoothly with the aim and the energy, but what leaves and what damage stays can change wholly with a shift of a few tenths of an Å, as a real surface's vibrations would bring. The surface is undamaged, where one under a plasma is soon disordered. The electrons stay in their ground state, so an ion's neutralisation energy and any heating of the electrons are left out. Along the part of its path that lies no more than 1 Å outside the slab, Lindhard and Scharff's formula puts the projectile's loss to them at 3.8 eV (15% of its energy), which is only a rough guide for so slow an atom. The usual cells' sizes and frictions were tested with the learned potential NEP89 and a ZBL repulsion, on 780 impacts of Ar at 25 to 75 eV on 13 surfaces, against cells of about 800 to 1,500 atoms, which for the amorphous ones were wider but no deeper. The projectile's fate was the same in 97%, and the energy that it kept differed by a mean 0.4% of the impact's. Where either cell lost an atom off its top, both lost as many in about 70%. The counts of broken bonds differed by 28% of their mean. This sort of impact hasn't been checked against measurements.", "doubts": ["Some of these results are doubtful; see the notes after them."], "depths": "Depths count down from the host's top, which is the highest atom of its own elements in the slab at rest, outside any loose molecule, and are negative above that. Bonds are judged by distance.", "first_atoms_near_the_line_of_flight_in_r²SCAN": [{"atom": "Ge", "depth_Å": 0.0, "off_the_line_by_Å": 0.8, "bonded_to": "2 Ge and 1 Si", "its_shortest_bond_Å": 2.46, "Bader_charge_e": 0.07}, {"atom": "Ge", "depth_Å": 1.46, "off_the_line_by_Å": 1.81, "bonded_to": "3 Ge and 1 Si", "its_shortest_bond_Å": 2.35, "Bader_charge_e": -0.14}, {"atom": "Ge", "depth_Å": 1.72, "off_the_line_by_Å": 1.97, "bonded_to": "1 Ge and 3 Si", "its_shortest_bond_Å": 2.38, "Bader_charge_e": -0.32}, {"atom": "Si", "depth_Å": 4.3, "off_the_line_by_Å": 1.89, "bonded_to": "3 Ge and 1 Si", "its_shortest_bond_Å": 2.36, "Bader_charge_e": 0.31}], "outcome_in_r²SCAN": "The H goes right through the slab, and keeps 24.07 eV (96.3% of its energy). Nothing else leaves within 93 fs. No bond is left broken or new.", "the_trajectory_in_r²SCAN": {"fs": 93, "steps": 275, "its_closest_approaches_Å": {"Ge": 0.93, "H": 1.78, "Si": 1.03}, "what_came_clear": [{"what": "H", "through": "the back", "clear_after_fs": 33, "kinetic_energy_far_away_eV": 24.07, "degrees_from_the_normal": 55, "turned_by_degrees": 55, "cost_of_the_rest_of_its_way_when_taken_out_eV": 0.02}], "greatest_kinetic_energy_of_one_of_the_slab's_atoms_eV": {"Si": {"in_the_trajectory": 0.19, "from_a_head-on_collision_of_two_free_atoms": 3.34}, "Ge": {"in_the_trajectory": 0.26, "from_a_head-on_collision_of_two_free_atoms": 1.35}}, "where_the_energy_is_at_the_end_eV": {"the_motion_of_all_that_left": 24.07, "the_motion_of_all_that_stayed": 0.18, "potential_energy": 0.28, "taken_up_by_friction": 0.18, "lost_by_the_total's_error": 0.27}, "some_steps": {"columns": ["fs", "the projectile's depth, Å", "its kinetic energy, eV", "its nearest atom, Å", "the slab's kinetic energy, eV", "the potential energy, eV"], "rows": [[0.1, -3.06, 25.09, "Ge 3.16", 0.0, -0.09], [1.0, -2.43, 25.28, "Ge 2.56", 0.0, -0.29], [1.9, -1.8, 26.23, "Ge 1.97", 0.0, -1.24], [2.8, -1.17, 26.85, "Ge 1.41", 0.0, -1.88], [3.7, -0.54, 20.08, "Ge 0.97", 0.02, 4.89], [4.0, -0.37, 17.83, "Ge 0.93", 0.06, 7.13], [4.8, 0.0, 22.83, "Ge 1.11", 0.22, 1.89], [5.7, 0.43, 25.42, "Ge 1.63", 0.26, -0.73], [12.0, 3.42, 25.09, "Si 2.21", 0.24, -0.43], [18.5, 6.46, 24.19, "Si 1.36", 0.39, 0.25], [26.0, 9.51, 24.35, "Si 2.04", 0.38, -0.04], [32.5, 12.06, 24.1, "H 3.04", 0.23, 0.31], [75.3, null, null, null, 0.16, 0.33]]}}, "the_hardest_collision": {"about": "The step with the greatest force on the projectile, before anything had left. Its potential energy counts from the slab at rest and the projectile far away, and is a single point in each method on r²SCAN's structures. ", "fs": 4.0, "depth_Å": -0.37, "nearest_atom": "Ge", "distance_Å": 0.93, "r²SCAN_force_eV_per_Å": 50.5, "the_projectile's_kinetic_energy_eV": 17.83, "potential_energy_eV": {"r²SCAN": 7.13, "r²SCAN+rVV10": 7.11, "PBEsol": 7.01, "RPBE": 7.38}, "the_methods'_spread": "0.37 eV, which is 1% of the impact's energy"}, "starting_structure": {"about": "36 atoms at and beneath the first contact, relaxed in r²SCAN. All places are in Cartesian Å, with x and y from the aim, and z from the host's top. The line of flight crosses x = y = 0 at z = 1.96.", "cell": [[11.067, 11.067, 0.0], [-11.067, 11.067, 0.0], [0.0, 0.0, 23.5]], "r²SCAN_gap_on_these_k-points_eV": 0.59, "atoms": ["Ge -0.47 0.65 0.00", "Ge -5.33 -0.61 -0.01", "Ge 5.74 -0.61 -0.01", "Ge 0.20 5.04 -0.07", "Ge 0.20 -6.02 -0.07", "Si 2.00 3.64 -0.92", "Si -3.51 -1.97 -0.94", "Si -2.26 2.05 -0.95", "Si 3.27 -3.50 -0.97", "Ge -4.41 1.23 -1.45", "Ge -1.35 -1.20 -1.46", "Ge 4.16 4.36 -1.48", "Si 1.19 -4.32 -1.54", "Ge 1.24 1.53 -1.72", "Si -1.43 4.09 -1.74", "Si 4.11 -1.46 -1.75", "Si -4.31 -4.00 -1.75", "Ge -0.06 -2.76 -2.89", "Ge 5.37 2.75 -2.92", "Si -2.87 -5.50 -2.92", "Si 2.69 0.03 -2.97", "Ge -2.88 0.03 -3.10", "Ge 2.64 -5.50 -3.13", "Si -0.13 2.80 -3.23", "Si 5.42 -2.75 -3.23", "Si 1.32 -1.35 -4.30", "Ge -1.52 -4.12 -4.38", "Si 4.00 1.40 -4.41", "Si -1.47 1.39 -4.48", "Ge -4.31 -1.32 -4.57", "Ge 1.24 4.17 -4.58", "Ge -0.07 -0.02 -5.75", "Ge 2.66 -2.71 -5.78", "Ge -2.87 2.78 -5.82", "Si -2.87 -2.74 -5.83", "Si 2.70 2.79 -5.85"]}, "notes_on_the_results": {"doubts": ["The total energy's final error, of 0.27 eV (1% of the impact's energy), is over a tenth of the little that the projectile lost."]}, "run_times": ["r²SCAN relaxation in VASP (144 atoms): 4,425 s on 32 vCPUs (AMD EPYC).", "single points of a free atom or molecule in VASP, in several spin states (r²SCAN) (1 atoms): 30 s on 16 vCPUs (AMD EPYC).", "a leg of a r²SCAN trajectory in VASP, 11 runs (145 atoms): 6,854 to 8,090 s each on 32 vCPUs (AMD EPYC, Intel Xeon).", "single points in VASP (r²SCAN, r²SCAN+rVV10, PBEsol, RPBE), 2 runs (144 to 145 atoms): 1,556 to 1,728 s each on 32 vCPUs (AMD EPYC, Intel Xeon).", "single points of a free atom or molecule in VASP, in several spin states (r²SCAN, r²SCAN+rVV10, PBEsol, RPBE) (1 atoms): 65 s on 16 vCPUs (AMD EPYC).", "r²SCAN single point in VASP, with Bader's charges by critic2 (144 atoms): 305 s on 32 vCPUs (AMD EPYC)."]}